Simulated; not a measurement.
{"formula": "CaAgBi", "space_group": "P6_3mc", "property": "spontaneous polarisation and its reversal", "method": {"name": "r²SCAN+rVV10, with a search for a non-polar structure from which the Berry phase could be followed, at 0 K", "program": "The DFT code, with our own scripts for that search", "known_error": "The error of these figures isn't known, since our tests against measurement counted no such run."}, "notes": ["The values leave out spin–orbit coupling."], "caution": "The crystal's structure or ground state is in some doubt; see the notes after the results.", "values": {"spontaneous_polarisation_μC_per_cm2": null, "switching_barrier_upper_bound_meV_per_atom": null, "polar_well_depth_upper_bound_meV_per_atom": null, "ideal_switching_field_upper_bound_MV_per_cm": null}, "structure": {"cell": {"a": 4.826, "c": 7.762}, "sites": [["Ca", "2a", 0, 0, 0], ["Ag", "2b", "1/3", "2/3", 0.1833], ["Bi", "2b", "1/3", "2/3", 0.7842]], "relaxed_in": "r²SCAN+rVV10", "starting_structure": "a calculated one from the Materials Project"}, "ground_state": {"method": "r²SCAN+rVV10", "program": "dft", "energy_above_hull_meV_per_atom": 0, "magnetic_order": "none"}, "notes_on_the_results": {"notes": ["This run failed a check, so its figures are only in these notes, as calculated, and aren't given as values. In r²SCAN+rVV10 the crystal's own gap is only 0.10 eV, which is too small for us to rely on a Berry phase.", "No polarisation or barrier is given. The reference is a non-polar structure halfway to the reversed crystal, but it has no gap, or nearly none, in r²SCAN+rVV10 (whose gaps are usually too narrow). Routes that move the atoms far, as a large turn of a group does, or that shear the cell much, as sliding layers do, aren't tried.", "Relaxed with its symmetry held, the reference has space group P6_3/mmc, and came out 44.1 meV per atom above the crystal.", "With its own axes and origin, it has a = 4.82 Å and c = 7.957 Å, with Ca at 2a (0, 0, 0), Ag at 2c (1/3, 2/3, 0.25) and Bi at 2d (1/3, 2/3, 0.75).", "The remaining notes are on the crystal's structure and ground state.", "In r²SCAN+rVV10, a gap as narrow as this crystal's is often half the real one, or less."]}, "run_times": {"this_property": ["r²SCAN+rVV10 relaxation, 2 runs (6 atoms): 28 s (144 k-points, 5 steps) and 61 s (320 k-points, 3 steps) on 4 vCPUs.", "r²SCAN+rVV10 single point (6 atoms, 700 k-points): 17 s on 4 vCPUs (Intel Xeon).", "Together these used 7.1 vCPU-minutes."]}}